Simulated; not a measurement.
{"formula": "TiGe2O6", "space_group": "C2/c", "property": "Seebeck coefficient against doping and temperature", "of": {"carriers": "electrons"}, "method": {"name": "Boltzmann equation at a constant relaxation time, on r²SCAN's bands with spin–orbit coupling", "program": "The DFT code and BoltzTraP2 26.3.1"}, "notes": ["BoltzTraP2 interpolated the bands from 141 k-points that symmetry leaves distinct, and misses further points near the edges by about 1 meV.", "Each mass is that of one parabolic band with as many electrons and the same conductivity or Seebeck coefficient.", "The values without an axis are for grains of all orientations side by side. In so low a symmetry the axes are the conductivity's principal ones, which are found anew at each doping and temperature.", "While one sign of carrier conducts, the coefficient depends on how the relaxation time changes with energy, and not on its length. The second set of values has scattering in proportion to the density of states, which in doped crystals missed measurements by more, nearly always falling short, and sometimes had the wrong sign.", "Doping only moves the Fermi level in the static crystal's bands, which is crude at 10²¹ per cm³. Phonon drag and polarons are left out, and whether the crystal can be so doped or so heated isn't calculated.", "The remaining notes are on the crystal's structure and ground state.", "In a wide-gap oxide of Ti, V, Nb, Ta, Mo or W, the gap in r²SCAN is typically 0 to 15% below the measured edge of absorption, by our tests."], "caution": "Some of these results are doubtful; see the notes after them.", "values": {"net_doping_per_cm3": [1e+18, 1e+19, 1e+20, 1e+21], "seebeck_coefficient_microvolt_per_K": {"300 K": [-659, -461, -268, -114], "600 K": [-782, -584, -387, -202], "900 K": [-838, -639, -441, -247]}, "seebeck_coefficient_with_scattering_by_density_of_states_microvolt_per_K": {"300 K": [-583, -385, -192, -23], "600 K": [-700, -502, -304, -117], "900 K": [-766, -567, -370, -177]}, "seebeck_coefficient_by_axis_microvolt_per_K": {"best conducting": {"300 K": [-647, -449, -283, -139], "600 K": [-807, -608, -412, -226], "900 K": [-856, -657, -459, -264]}, "second": {"300 K": [-672, -474, -256, -100], "600 K": [-770, -571, -374, -190], "900 K": [-830, -632, -434, -241]}, "third": {"300 K": [-658, -460, -267, -100], "600 K": [-762, -564, -366, -176], "900 K": [-815, -616, -418, -223]}}, "conductivity_over_relaxation_time_1e18_per_ohm_m_s": {"300 K": [0.0087, 0.086, 0.82, 5.4], "600 K": [0.004, 0.039, 0.39, 3.3], "900 K": [0.0025, 0.025, 0.25, 2.3]}, "conductivity_over_relaxation_time_by_axis_1e18_per_ohm_m_s": {"best conducting": {"300 K": [0.0089, 0.089, 0.84, 6.1], "600 K": [0.0048, 0.048, 0.47, 4.2], "900 K": [0.0034, 0.034, 0.34, 3.2]}, "second": {"300 K": [0.0089, 0.088, 0.83, 5.2], "600 K": [0.0037, 0.036, 0.36, 2.9], "900 K": [0.0022, 0.022, 0.22, 2.0]}, "third": {"300 K": [0.0082, 0.082, 0.78, 5.0], "600 K": [0.0034, 0.034, 0.33, 2.7], "900 K": [0.002, 0.02, 0.2, 1.7]}}, "fermi_level_above_the_conduction_band_bottom_eV": {"300 K": [-0.14, -0.08, -0.02, 0.06], "600 K": [-0.36, -0.24, -0.12, 0.01], "900 K": [-0.61, -0.43, -0.25, -0.06]}, "conductivity_mass_in_electron_masses": {"300 K": [3.3, 3.3, 3.4, 5.2], "600 K": [7.1, 7.1, 7.3, 8.6], "900 K": [11, 11, 11, 12]}, "seebeck_mass_in_electron_masses": {"300 K": [3.6, 3.6, 3.7, 4.2], "600 K": [4.7, 4.7, 4.7, 4.9], "900 K": [4.8, 4.8, 4.8, 4.8]}, "highest_power_factor_over_relaxation_time_1e10_W_per_m_K2_s": {"300 K": 7.7, "600 K": 13, "900 K": 14}, "doping_at_that_power_factor_per_cm3": {"300 K": 4e+20, "600 K": 1e+21, "900 K": 1e+21}, "seebeck_coefficient_at_that_power_factor_microvolt_per_K": {"300 K": -159, "600 K": -202, "900 K": -247}, "gap_of_these_bands_eV": 3.81}, "structure": {"cell": {"a": 9.968, "b": 8.89, "c": 5.554, "beta": 109.84}, "sites": [["Ti", "4e", 0, 0.1019, 0.25], ["Ge", "8f", 0.2049, 0.4139, 0.2571], ["O", "8f", 0.1075, 0.0681, 0.6252], ["O", "8f", 0.1346, 0.4768, 0.9442], ["O", "8f", 0.1418, 0.23, 0.2448]], "relaxed_in": "r²SCAN", "starting_structure": "a calculated one from the Alexandria database"}, "ground_state": {"method": "r²SCAN", "program": "dft", "energy_above_hull_meV_per_atom": 51, "magnetic_order": "none"}, "notes_on_the_results": {"notes": ["The bands have a gap of 3.81 eV, against a gap of 3.81 eV without spin–orbit coupling.", "Within 0.3 eV of their bottom, the conduction bands have minima at a point near k = (0, 0.63, 0) (2 valleys), at a point near k = (0.08, 0.58, −0.21) (2 valleys, 0.13 eV higher), at the zone-boundary point k = (1, 0, −0.5) (one valley, 0.26 eV higher) and at the zone-boundary point k = (1, 0, 0) (one valley, 0.28 eV higher). Here k is in the reciprocal axes of the conventional cell. Valleys with a barrier of under 15 meV between them count as one.", "The highest power factor is sought among the dopings of 10¹⁷ to 10²¹ per cm³ that give the coefficient the carriers' own sign, and leave the Fermi level within 0.5 eV of the gap. At 600 and 900 K it is still rising at one of those limits."], "on_the_method": {"known_error": "In our only tests with gaps over 1 eV in r²SCAN, on three oxides and TiCoSb, whose gaps reach 2.2 eV, it fell short of all 14 measured coefficients, typically by a third."}}, "run_times": {"this_property": ["r²SCAN+SOC single point with band energies, 2 runs (18 atoms, 36 k-points): 17 s (bands at 51 k-points) and 43 s (bands at 126 k-points) on 16 vCPUs (AMD EPYC).", "BoltzTraP2, band interpolation and Boltzmann transport (18 atoms, 19 bands, 141 irreducible k-points): 6 s on 4 vCPUs (AMD EPYC).", "BoltzTraP2, band interpolation and search for valleys (18 atoms, 19 bands, 141 irreducible k-points): 2 s on 4 vCPUs (AMD EPYC).", "Together these used 17 vCPU-minutes."]}}